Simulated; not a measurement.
{"material": "amorphous Bi₆₆Pb₃₄ oxide", "nominal_atomic_percent": {"Bi": 28.33, "O": 57.08, "Pb": 14.59}, "how_its_cells_were_made": "The learned potential PET-MAD-S 1.6 cooled 6 melts of about 99 atoms (starting temperature 3900 to 4400 K) at 87 to 97 K/ps, with its pressure corrected to DFT's, to 45% of their starting temperature, and then to 300 K in a few ps. VASP, in r²SCAN+rVV10 without spin, then relaxed each glass's atoms and volume at 0 K. Springs kept the hot anions from pairing. So fast a quench leaves more disorder than a real glass has, and the composition may really crystallise or unmix.", "cell": "Number 4 of 6. One cell's values scatter about the glass's.", "atoms_in_the_cell": {"Bi": 28, "O": 57, "Pb": 15}, "structure": {"method": "A learned potential's quench, last relaxed in r²SCAN+rVV10 by our DFT code.", "cubic_cell_side_angstrom": 12.694, "positions_angstrom": {"Bi": [[11.63, 0.17, 5.09], [4.75, 1.69, 2.96], [8.6, 7.28, 7.99], [12.59, 6.61, 2.97], [3.73, 12.08, 5.23], [1.38, 0.72, 11.21], [10.83, 12.07, 9.08], [1.53, 2.52, 5.84], [6.48, 4.81, 3.51], [10.24, 12.33, 0.16], [1.53, 11.31, 8.07], [5.6, 0.15, 12.21], [7.63, 10.56, 1.64], [6.51, 4.79, 10.04], [8.04, 0.67, 3.78], [5.83, 9.48, 4.47], [6.66, 12.06, 7.25], [11.03, 9.56, 2.42], [2.06, 7.8, 7.22], [2.68, 11.32, 1.41], [5.36, 6.78, 6.34], [12.4, 4.17, 12.26], [11.53, 5.69, 6.53], [3.85, 3.08, 12.19], [1.49, 9.45, 4.14], [12.47, 10.05, 11.6], [9.83, 4.72, 10.09], [7.73, 1.55, 9.97]], "O": [[4.34, 11.29, 0.1], [2.88, 11.9, 9.74], [7.0, 12.44, 1.14], [2.35, 9.4, 8.64], [5.08, 1.8, 0.71], [3.52, 1.19, 11.32], [11.03, 2.72, 11.71], [9.78, 10.27, 9.26], [11.63, 12.0, 11.32], [10.75, 5.82, 11.64], [7.41, 3.4, 8.75], [9.13, 2.06, 2.66], [1.16, 0.94, 4.29], [1.45, 2.81, 11.8], [1.18, 4.05, 4.46], [1.8, 0.4, 0.96], [1.76, 10.43, 12.0], [10.18, 4.32, 1.26], [5.39, 2.99, 10.72], [12.66, 7.34, 7.33], [6.77, 6.15, 7.68], [12.17, 1.9, 6.25], [8.94, 11.53, 2.93], [6.19, 0.23, 9.28], [10.71, 7.28, 1.99], [3.83, 9.41, 4.75], [1.46, 7.38, 4.4], [11.98, 10.19, 4.28], [11.35, 6.9, 4.64], [0.27, 8.61, 2.28], [7.04, 3.38, 4.88], [0.79, 4.01, 7.55], [8.89, 0.87, 8.37], [4.13, 1.5, 5.1], [8.95, 12.44, 11.04], [8.34, 6.23, 9.81], [8.6, 5.38, 3.33], [0.09, 4.76, 10.21], [8.05, 4.28, 11.49], [3.96, 12.43, 2.9], [12.67, 10.72, 9.35], [9.14, 10.41, 0.14], [6.23, 8.74, 6.38], [1.97, 6.6, 9.04], [3.06, 2.84, 2.45], [6.5, 6.65, 4.57], [5.84, 11.54, 5.0], [9.48, 0.72, 5.3], [1.02, 9.62, 6.3], [4.54, 12.15, 7.28], [4.54, 4.63, 4.76], [11.66, 11.72, 6.88], [1.08, 1.25, 9.06], [11.85, 10.9, 0.95], [6.88, 1.26, 6.42], [9.36, 6.25, 6.28], [10.66, 6.21, 8.53]], "Pb": [[8.8, 2.46, 6.74], [0.98, 1.97, 2.34], [10.21, 3.82, 3.42], [4.01, 1.09, 8.94], [9.03, 7.29, 4.31], [12.09, 2.53, 8.52], [8.14, 10.45, 10.63], [12.48, 7.04, 9.75], [11.43, 9.46, 6.38], [5.36, 3.0, 6.36], [2.12, 4.43, 9.26], [9.27, 6.27, 0.63], [2.86, 5.0, 3.4], [9.04, 2.7, 0.26], [3.5, 9.97, 10.61]]}}, "density": {"method": "The volume that VASP's r²SCAN+rVV10 gave after the learned potential's quench.", "known_error": "It was 4% from the measured density (root mean square) in 45 oxide glasses and dense films.", "g_per_cm3": 8.01}, "thermal_conductivity": {"method": "Calculated by the harmonic theory of Allen and Feldman, in r²SCAN+rVV10 without spin, by our plane-wave PAW DFT code. That relaxed the cell's atoms again at its volume, to 0.003 eV/Å, and found its force constants by perturbation theory, at 500 eV and Γ. They were interpolated to 4×4×4 wavevectors, with the long-ranged forces of the Born charges. A mode's diffusivity sums its couplings to the others by the heat flux, and we gave that sum's delta function a Gaussian's standard deviation of 0.65 meV, which is four spacings of the lower half of the modes. The modes have Bose–Einstein statistics, and the structure is frozen at every temperature. Anharmonicity, the long free paths of sound waves, any electrons' heat and a film's interfaces are left out.", "known_error": "It usually reads low, and it failed its check on films. For about 55 bulk oxide glasses at room temperature, it gave a median 0.8 of the measured value, and 0.65 to 1.1 for eight in ten. About a quarter of those were measured as diffusivities, which we multiplied by our own heat capacities. For 19 oxide and nitride films the median was 0.8 too, but that range was 0.5 to 1.6, and it predicted the changes between one laboratory's films no better than assuming none. In–Zn and In–Ga–Zn oxides read 0.45 to 0.75, and no oxide of Hf or Zr could be checked. Other temperatures are nearly unchecked, and the cold values can be much lower still, as Si₃N₄'s was at 100 K.", "at_300_k_w_per_m_k": 0.34, "along_x_y_and_z_at_300_k_w_per_m_k": [0.331, 0.282, 0.406], "by_temperature_w_per_m_k": {"100 K": 0.193, "150 K": 0.249, "200 K": 0.291, "250 K": 0.32, "300 K": 0.34, "400 K": 0.363, "500 K": 0.376, "600 K": 0.383}}, "dielectric_response": {"method": "Perturbation theory in r²SCAN+rVV10 by our DFT code, on a shifted 2×2×2 mesh, with the ions' part from the harmonic modes at Γ. One soft mode can dominate that part in a cell.", "known_error": "These weren't themselves checked against measurements. In 356 oxide cells both constants were a median 2% above those of a method in VASP, whose static constant erred by about 25% against measured oxides. That one was 1.6 to 1.8 times too high for five of nine films with much La or Zr, and only 0.4 to 0.6 of the four highest measured constants, those of Nb₂O₅, SrTa₂O₆, LaLuO₃ and a bismuth borate.", "electronic_dielectric_constant": 4.94, "static_dielectric_constant": 19.9, "mean_born_charges_e": {"Bi": 3.61, "O": -2.48, "Pb": 2.71}}, "run_times": ["r²SCAN+rVV10 relaxation, perturbation theory with a field and Allen–Feldman sums in our DFT code (100 atoms): 1,287 s on 16 vCPUs (AMD EPYC)."]}